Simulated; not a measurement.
{"formula": "CaIrZnGa", "space_group": "Amm2", "property": "optical response and colour of a metal", "method": {"name": "r²SCAN", "program": "dft", "known_error": "In our tests on 21 metals, its reflectance near 633 nm missed the measured one by 4 percentage points in the median, but by 19 to 28 in copper, TiN and AuAl₂, and in an earlier test by 38 in VN."}, "notes": ["The spectrum is that of independent particles, without local fields or spin–orbit coupling. The free electrons' damping isn't calculated, but taken as 0.1 eV. The transitions between bands are smeared by 0.1 eV, and their lifetimes, which would smooth peaks and dips, are left out.", "A reflectance is a flat surface's at normal incidence, and the colour is that of its mirror reflection in daylight. They and ε are means over polarisations. The film is free-standing and has that mean ε, and the sunlight is AM1.5G. The sphere is far smaller than the wavelength, and a value for a range is a mean over photon energy.", "The lowest plasmon is taken as the first energy at which ε₁ rises through zero with an ε₂ under 2, or under 5 if that zero is sharp. The strongest peak of energy loss can lie far higher. Over 8 eV ε₁ often grazes zero, so the plasmon can be many eV wide, and another zero could have counted. Its energy hasn't been tested against measurement."], "values": {"unscreened_plasma_energy_of_free_electrons_eV": 3.79, "least_unscreened_plasma_energy_over_polarisations_eV": 1.82, "polarisation_of_plasmon_and_onset": "along b", "lowest_plasmon_eV": 13.65, "interband_onset_eV": null, "reflectance_percent": {"450 nm": 55, "550 nm": 60, "633 nm": 62, "650 nm": 62}, "permittivity_at_633_nm": {"ε1": -12, "ε2": 19}, "interband_ε2": {"0.5 eV": 92, "0.75 eV": 49, "1 eV": 34, "1.25 eV": 26, "1.5 eV": 25, "2 eV": 18, "3 eV": 10, "5 eV": 4.2}, "plasmonic_quality_−ε1/ε2_at_633_nm": 0.63, "colour_CIELAB": {"L*": 82, "a*": 0, "b*": 5, "C*": 5}, "sunlight_absorbed_by_an_opaque_piece_percent": 38, "daylight_through_a_10_nm_film_percent": 29, "width_of_hyperbolic_range_eV": 0.0, "absorption_of_a_small_sphere_in_water_um2_per_um3": {"400 to 700 nm": 18, "700 to 1350 nm": 5.4}, "mean_interband_ε2_from_800_to_2500_nm": 40}, "structure": {"cell": {"a": 7.099, "b": 4.114, "c": 10.459}, "sites": [["Ca", "2a", 0, 0, 0], ["Ca", "2b", 0.5, 0, 0.1274], ["Ir", "2a", 0, 0, 0.2755], ["Ir", "2b", 0.5, 0, 0.8449], ["Zn", "4c", 0.3087, 0, 0.4118], ["Ga", "4c", 0.1959, 0, 0.7228]], "relaxed_in": "r²SCAN", "starting_structure": "a calculated one from the Open Quantum Materials Database"}, "ground_state": {"method": "r²SCAN", "program": "dft", "energy_above_hull_meV_per_atom": 47, "magnetic_order": "none"}, "notes_on_the_results": {"notes": ["The free electrons' plasma energy is 3.79 eV (4.3 along a, 4.6 along b and 1.8 along c). The plasmon is given for light polarised along b, where the crystal conducts best. That polarisation's ε₁ first rises through zero at 1.47 eV, but with an ε₂ of 31 that is too damped to count as a plasmon. The lowest zero that is sharp, or has little loss, is the plasmon at 13.65 eV.", "Up to 8 eV, the mean ε₂ of the transitions between bands has a local peak of 5.3 at 7.4 eV. For light polarised along b, the ε₂ of the transitions between bands is already over 1 at 0.3 eV, the lowest energy that is looked at, so no onset is given. A clear window, in which it stays under 1 just above the plasmon, is looked for only where the plasmon lies under 5 eV.", "At 633 nm, by axis, ε is −12 + 20i along a, −26 + 28i along b and 1.1 + 10i along c. Depending on the polarisation, it reflects 67% along a, 77% along b and 40% along c, a contrast of 37 points.", "The absorption of a small sphere of it in water has no strong, clear peak between 0.5 and 5 eV, but rises to 91 μm² per μm³ by 5 eV. The sphere's plasmon needs ε₁ near −3.5 and a small ε₂.", "From 1.88 eV to 3.46 eV, ε₁ is negative for one polarisation and positive for another, and that is the widest of several such stretches. But to count as hyperbolic it has to be larger in size than ε₂ in both, and no such range is 0.05 eV wide. Within that stretch it comes nearest at 2.68 eV, where ε is −8.2 + 9.2i along a, −8.6 + 9.8i along b and 5.5 + 10i along c."]}, "run_times": {"this_property": ["r²SCAN single point with independent-particle optics (8 atoms, 432 k-points, 216-point k-mesh for the optics, 119 bands, k·p interpolation between the k-points): 2.8 min on 4 vCPUs (Intel Xeon)."]}}